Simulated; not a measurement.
{"formula": "Ca4Bi2O", "space_group": "I4/mmm", "property": "point defect", "of": {"defect": "N on O's site"}, "method": {"name": "r²SCAN+rVV10 supercell at one k-point, searched from several starting structures in PBEsol, corrected for its size, and set against HSE06's band edges", "program": "VASP 6.6.1, with our DFT code for the band edges and the permittivity, and pydefect 0.10.1 for the correction", "known_error": "Twenty-four acceptors' levels were 0.26 eV from measured ones on average, and mostly too deep; formation energies were 0.5 eV off for Schottky and Frenkel pairs, nearly all in halides, and a like calculation of neutral oxygen vacancies was 0.8 eV off."}, "notes": ["Charges from +1 to −1 were calculated, in a supercell of 49 atoms whose images lie 10.5 Å apart. There, at one mean-value k-point, away from Γ, VASP relaxed six defect structures with PBEsol, and then, with r²SCAN+rVV10, the best at each charge that the defect held. A relaxation stops, often at its first step in the second functional, once it is predicted to gain under 4 meV more in the first or 8 meV in the second, and that gain is counted. One that runs out of steps may have up to 50 meV left. The size correction (after Kumagai and Oba) uses a static permittivity of 18 to 44 by axis.", "Only the nearest neighbours are listed, so longer bonds may be left out.", "The remaining notes are on the crystal's structure and ground state.", "Without spin–orbit coupling, the gap in r²SCAN+rVV10 of a compound of Pb, Bi or Po can be far wider than the real one, as it is in PbTe and Bi₂Te₃.", "With spin–orbit coupling a gap in r²SCAN+rVV10 is usually too narrow, so it needn't be nearer the real one than the gap without."], "values": {"host_band_gap_eV": 1.43, "stable_charges": [0, -1], "transition_levels": [{"charges": "0/-1", "above_valence_band_eV": 0.01, "below_conduction_band_eV": 1.42, "kind": "shallow acceptor"}], "formation_energy_with_fermi_level_at_valence_band_top_eV": {"0": 0.3, "-1": 0.31}, "formation_energy_with_fermi_level_in_mid_gap_eV": -0.4, "growth_for_these_energies": {"favours_the_defect": "most", "chemical_potentials_from_elements_at_0_K_eV": {"N": -1.03, "O": -5.17}, "in_equilibrium_with": ["N₂ gas at 1000 K and 1 bar", "solid Ca₁₁Bi₁₀ from the Materials Project", "solid Ca₃BiN from the Materials Project"]}}, "structure": {"cell": {"a": 4.715, "c": 16.432}, "sites": [["Ca", "4c", 0, 0.5, 0], ["Ca", "4e", 0, 0, 0.1632], ["Bi", "4e", 0, 0, 0.3594], ["O", "2a", 0, 0, 0]], "relaxed_in": "r²SCAN+rVV10", "starting_structure": "a calculated one from the Materials Project"}, "ground_state": {"method": "r²SCAN+rVV10", "program": "our DFT code", "energy_above_hull_meV_per_atom": 0, "magnetic_order": "none"}, "notes_on_the_results": {"notes": ["Aligned by the mean electrostatic potential, HSE06's valence-band top lies 0.15 eV below r²SCAN+rVV10's, and its conduction-band bottom 0.16 eV above r²SCAN+rVV10's, whose gap is 1.11 eV with the supercell's settings. These values leave out spin–orbit coupling, which narrows the ground state's gap by 0.52 eV. Unless it is said below, a deep level stays put while those edges move, so its depth changes by that edge's shift.", "The level (0/−1) is shallow: no deeper state of its hole was found by a search that began in PBEsol, and a hydrogen-like model with a calculated band mass of 0.34 free-electron masses binds it by under 0.01 eV.", "At a charge of −1, it has 6 Ca at 2.35 to 2.55 Å, where O had 6 Ca at 2.36 to 2.68 Å.", "N₂ and O₂ are taken as no richer than at 1000 K and 1 bar, and all else is at 0 K. With the Fermi level less than 1.12 eV below the conduction-band bottom its energy is below zero, so it would form until it had pushed the Fermi level back."]}, "run_times": {"this_property": ["Our DFT code, r²SCAN single point, 2 runs (7 atoms): 5 s (75 k-points) and 6 s (243 k-points) on 4 vCPUs (AMD EPYC).", "Our DFT code, r²SCAN single point with band energies, 4 runs (7 atoms): from 5 s (75 k-points, bands at 12 k-points) to 8 s (75 k-points, bands at 39 k-points) on 4 vCPUs (AMD EPYC), summing to 25 s.", "Our DFT code, HSE06 single point with band energies (7 atoms, 147 k-points, bands at 3 k-points): 61 s on 16 vCPUs (AMD EPYC).", "Our DFT code, r²SCAN DFPT Γ-point phonons, permittivity and Born charges with their ground state (7 atoms, 147 k-points, 1,176-point k-mesh for the density and further k-points of its own for the field's response): 82 s on 16 vCPUs (AMD EPYC).", "Our DFT code, r²SCAN DFPT Γ-point phonons with their ground state (7 atoms, 512 k-points): 41 s on 16 vCPUs (AMD EPYC).", "pydefect, finite-size charge corrections, 5 runs: 2 to 3 s each on 4 vCPUs, summing to 12 s.", "Its runs, timed or not, include those on the perfect crystal, and any on an element, but not those behind its hull of competing phases."]}}